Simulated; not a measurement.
{"formula": "BN", "space_group": "P-6m2", "property": "large polarons", "method": {"name": "r²SCAN+rVV10, by Fröhlich's model and Feynman's solution of it, from the band masses, the Born charges and the vibrations at Γ, with the response to a field in r²SCAN", "program": "dft", "known_error": "In our tests on six simple semiconductors and halides, the electrons' coupling lay within 20% of the value that follows from measurements in five (listed by Devreese, arXiv:cond-mat/0004497) and was half of it in CuCl (whose measured phonon we took from memory), and holes, edges of d or f bands and compounds of Pb, Bi or Po weren't tested."}, "notes": ["Masses are in electron masses, at the polar phonons' energy from each band edge, and α is the Fröhlich coupling. The model leaves out short-range forces, which can trap a carrier whatever its α.", "Here k is in the reciprocal vectors of the cell that is given.", "The remaining notes are on the crystal's structure and ground state.", "The gap in r²SCAN+rVV10 is typically 20 to 30% too narrow, by our tests."], "structure": {"cell": {"a": 2.5, "c": 6.508}, "sites": [["B", "1a", 0, 0, 0], ["B", "1d", "1/3", "2/3", 0.5], ["N", "1b", 0, 0, 0.5], ["N", "1e", "2/3", "1/3", 0]], "relaxed_in": "r²SCAN+rVV10", "starting_structure": "a calculated one from the Alexandria database"}, "values": {"electron_frohlich_coupling": 0.666, "electron_polaron_binding_meV": 111, "electron_polaron_mass_m_e": 0.94, "hole_frohlich_coupling": null, "hole_polaron_binding_meV": null, "hole_polaron_mass_m_e": null, "mean_longitudinal_polar_phonon_meV": 171}, "ground_state": {"method": "r²SCAN+rVV10", "program": "dft", "energy_above_hull_meV_per_atom": 0, "magnetic_order": "none"}, "notes_on_the_results": {"notes": ["ε∞ is 3.89 and ε₀ is 5.26, and 1/ε∞ − 1/ε₀, as a mean over directions, is 0.0650. The longitudinal polar modes that screen most lie between 101 and 201 meV.", "Electrons, at M: the conductivity mass is 0.79, and α uses ⟨√m⟩² = 1.2. Summed over the polar modes, α is 0.67, and with a mean phonon of 166 meV the length √(ħ/2mω) is 4.3 Å. That is only a few atomic spacings, so the model's values are rough. The polaron is bound by 111 meV, and its mass is 0.94. With the band's anisotropy, the coupling is taken to add to the polaron's mass as α = 1.03 would in a round band. By direction and band, the masses run from about 0.28 to 4.0 or more, so one mass stands for them only roughly.", "Holes, at H: the conductivity mass is 1.2, and α uses ⟨√m⟩² = 2.6. Summed over the polar modes, α is 1.00, and with a mean phonon of 153 meV the length √(ħ/2mω) is 3.1 Å. That is only a few atomic spacings, so the model's values are rough. The polaron is bound by 155 meV, and its mass is 1.6. With the band's anisotropy, the coupling is taken to add to the polaron's mass as α = 1.62 would in a round band. By direction and band, the masses run from about 0.67 to 33 or more, so one mass stands for them only roughly. None of these numbers for the holes counts as a value, since in r²SCAN+rVV10 another valley at a point near k = (0.31, 0.31, 0), or a flat stretch of the band, lies within 0.05 eV of their edge, and the model leaves that out."]}, "run_times": {"this_property": ["r²SCAN+rVV10 finite-difference Γ-point phonons with their ground state (4 atoms, 324 k-points): 28 s on 4 vCPUs (Intel Xeon).", "r²SCAN DFPT permittivity and Born charges with their ground state (4 atoms, 324 k-points, further k-points of its own for the field's response): 8 s on 4 vCPUs (AMD EPYC).", "r²SCAN+rVV10 single point with band energies, 4 runs (4 atoms, 324 k-points): from 6 s (bands at 49 k-points) to 6 s (bands at 8 k-points) on 4 vCPUs (Intel Xeon), summing to 24 s.", "Together these used 4.0 vCPU-minutes."]}}